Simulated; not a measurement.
{"formula": "Mo3Pd2N", "space_group": "P4_132", "property": "Bader charges", "method": {"name": "r²SCAN, with Bader's analysis of the density", "program": "our DFT code", "known_error": "In our tests on over 100 crystals, our DFT code's and VASP's mean charges of an element differed by 0.01 e in the median, and by about 0.3 e at most, in perchlorates, where our DFT code's match a calculation with all the electrons."}, "notes": ["A Bader charge is not an oxidation state: in a salt it's usually smaller, and in an alloy it also counts how the atoms share the space.", "Our own script averages the atoms' charges, and gives any maximum of the density on a bond between two like atoms of a non-metal or metalloid to those atoms.", "Electrons between the atoms, as in an electride, count as an atom's unless the density has a maximum there."], "values": {"mean_charges_e": {"Mo": 0.93, "Pd": -0.63, "N": -1.51}, "mean_basin_volumes_Å3": {"Mo": 13.2, "Pd": 15.5, "N": 8.8}}, "structure": {"cell": {"a": 6.823}, "sites": [["Mo", "12d", 0.125, 0.2019, 0.4519], ["Pd", "8c", 0.0601, 0.0601, 0.0601], ["N", "4a", 0.375, 0.375, 0.375]], "relaxed_in": "r²SCAN", "starting_structure": "a measured one from the Crystallography Open Database"}, "ground_state": {"method": "r²SCAN", "program": "our DFT code", "energy_above_hull_meV_per_atom": 0, "magnetic_order": "none"}, "run_times": {"this_property": ["Our DFT code, r²SCAN single point with Bader charges (24 atoms, 250 k-points): 88 s on 4 vCPUs (AMD EPYC)."]}}